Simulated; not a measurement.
{"formula": "CoMn3O8", "space_group": "P6_3mc", "property": "band gap and magnetic moments under pressure", "method": {"name": "r²SCAN+U (U = 2.3 eV on Co and 1.7 eV on Mn), from cells of slightly less and more volume with the shape and atoms relaxed, at 0 K", "program": "dft", "known_error": "In our tests of r²SCAN on nine mostly stiff crystals without moments, the gap's dE/d ln V was on average 1.0 eV from the measured one and its dE/dP 7 meV per GPa, though a soft crystal's error per GPa can be many times that, and those tests say nothing of a magnet's slopes."}, "notes": ["The remaining notes are on the crystal's structure and ground state.", "In our tests on oxides, the gap in r²SCAN with a U missed measured ones by 0.5 eV on average, and was about as often too wide as too narrow.", "r²SCAN+U can choose the wrong magnetic order, or give one to a crystal that really has none."], "caution": "The crystal's structure or ground state is in some doubt; see the notes after the results.", "values": {"gap_slope_with_pressure_meV_per_GPa": -14.4, "gap_slope_with_log_volume_eV": 2.24, "least_direct_gap_slope_with_log_volume_eV": 2.16, "log_moment_slope_with_log_volume": 0.61, "hydrostatic_bulk_modulus_GPa": 156}, "structure": {"cell": {"a": 5.66, "c": 8.519}, "sites": [["Co", "2b", "1/3", "2/3", 0], ["Mn", "6c", 0.1676, 0.8324, 0.2766], ["O", "2a", 0, 0, 0.1683], ["O", "2b", "1/3", "2/3", 0.3886], ["O", "6c", 0.169, 0.831, 0.8862], ["O", "6c", 0.4781, 0.5219, 0.1435]], "relaxed_in": "r²SCAN+U (U = 2.3 eV on Co and 1.7 eV on Mn)", "starting_structure": "a calculated one from the Materials Project"}, "ground_state": {"method": "r²SCAN+U", "program": "dft", "energy_above_hull_meV_per_atom": 92, "band_gap_eV": 1.02, "magnetic_order": "ferrimagnetic"}, "notes_on_the_results": {"notes": ["With 2% less and more volume (steps of 0.02 in ln V), and the shape and atoms relaxed, in the same magnetic order, the pressure changes by +3.26 and −2.97 GPa, which is a bulk modulus of 156 GPa. Each 1% of volume changes a by 0.27% and c by 0.46%.", "The r²SCAN+U gap changes by −42 meV when squeezed and by +48 meV when stretched, so dE/d ln V is 2.24 eV and dE/dP is −14.4 meV per GPa.", "The least direct gap changes by −41 meV when squeezed and by +45 meV when stretched, so its dE/d ln V is 2.16 eV and its dE/dP is −13.8 meV per GPa.", "The integral of the spin density's size, which is 0.89 μB per atom, changes by −1.15% when squeezed and by +1.28% when stretched, so d ln m/d ln V is 0.61. The net moment doesn't change.", "The remaining notes are on the crystal's structure and ground state.", "The gap depends on the magnetic order: on the k-points of the final runs in r²SCAN+U, an order with opposed spins at +2.1 meV per Co or Mn atom has a gap about 0.4 eV wider than the given order's."]}, "run_times": {"this_property": ["r²SCAN+U relaxation in a fixed cell, 5 runs (24 atoms, 245 k-points, spin-polarised): from 42 s (5 steps) to 97 s (3 steps) on 16 vCPUs, summing to 5.5 min.", "r²SCAN+U single point with band energies, 3 runs (24 atoms, 245 k-points, bands at 36 k-points, spin-polarised): 20 to 42 s each on 16 vCPUs, summing to 88 s.", "Together these used 1.9 vCPU-hours."]}}